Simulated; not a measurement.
{"material": "amorphous BLaO₃ on 4H-SiC", "family": "amorphous insulators on GaN and silicon carbide", "design": {"channel": "4H-SiC", "host": "La", "guest": "B", "share": 0.5, "nitrogen": 0}, "what": "one periodic stack of amorphous BLaO₃ and 4H-SiC(0001), with two interfaces", "formula": "La20B20C120H24O72Si120", "method": "Quenched from the melt with the learned potential PET-MAD, and partly relaxed in r²SCAN with the channel's inner planes held. The barriers use this stack's line-up, HSE06 edges for the channel, and dielectric-dependent PBE0 edges for the vibrating glass. The channel is two mirrored halves, whose backs are capped with hydrogen and face each other across a gap.", "check_against_measurements": {"summary": "Barriers for holes were compared with 18 photoemission values from three groups, mostly of simple oxides on GaN. A change of insulator within one group's values was 0.63 eV off, against 1.03 eV for predicting no change, but among the metal oxides alone it was hardly better than predicting no change. Barriers for electrons failed the same check (1.6 eV off, no better than no change), and oxynitrides, the interface's own dipole and the other properties are unchecked.", "properties": {"barrier for holes": {"bar": "missed, with an error in a change of 0.63 eV, where 0.5 was allowed and predicting no change gives 1.03", "least_change_taken_as_resolved": "0.65 eV"}}, "failed": {"barrier for electrons": "an error in a change of 1.63 eV, against a bar of 0.50 and 1.60 for predicting no change"}}, "known_limit": "Against 12 measured cases on GaN and SiC, ten of this method's conduction edges were within about 0.8 eV, as often high as low. MgO's was about 3 eV too low, and that of an oxide of Al and Ti 1.5 eV too high. So a change in the barrier for electrons between insulators was no better than predicting none.", "caveats": ["By our own rule, a cell is partly crystallised if its cations' strongest Bragg peak is over half a perfect crystal's. Glassy ones have 0.15 to 0.4 of it, and some lie between.", "The hybrid's gaps of these glasses can miss those of real films by about 2 eV either way. Silica's is 9.9 eV against a measured 8.9 (Afanas'ev and Stesmans, 2000), and MgO's barriers on GaN are 2.3 eV for holes and 0.1 for electrons, against a measured 1.2 and 2.8 (Supardan and colleagues, 2019)."], "quench_ps": 13.8, "partly_crystallised": false, "strongest_bragg_peak_of_the_cations": 0.252, "barriers_ev": {"electrons": 1.174, "holes": 2.462}, "r2scan_gap_at_one_k_point_ev": 2.713, "largest_force_left_ev_angstrom": 0.313, "structure_from_learned_potential": {"lattice_angstrom": [[9.228, 5.328, 0.0], [-9.228, 5.328, 0.0], [0.0, 0.0, 46.166]], "sites_fractional": [["Si", 0.9987, 0.4957, 0.5905], ["Si", 0.1641, 0.8345, 0.5944], ["Si", 0.997, 0.9985, 0.5914], ["Si", 0.1598, 0.3329, 0.5939], ["Si", 0.3296, 0.6675, 0.5954], ["Si", 0.3288, 0.1644, 0.5944], ["Si", 0.4977, 0.5066, 0.594], ["Si", 0.6714, 0.835, 0.5923], ["Si", 0.5057, 0.0007, 0.5964], ["Si", 0.6658, 0.333, 0.5954], ["Si", 0.834, 0.6727, 0.5933], ["Si", 0.8357, 0.1711, 0.5918], ["C", 0.1652, 0.6681, 0.5804], ["C", 0.3356, 0.0, 0.5818], ["C", 0.1646, 0.1674, 0.5805], ["C", 0.3286, 0.5002, 0.5809], ["C", 0.5007, 0.8323, 0.5815], ["C", 0.4982, 0.3352, 0.582], ["C", 0.6663, 0.6671, 0.5792], ["C", 0.8328, 0.0027, 0.579], ["C", 0.6665, 0.1683, 0.5805], ["C", 0.8314, 0.5019, 0.5812], ["C", 0.0003, 0.8344, 0.5788], ["C", 0.9993, 0.3324, 0.5773], ["Si", 0.167, 0.6674, 0.5392], ["Si", 0.3341, 0.0, 0.54], ["Si", 0.1665, 0.167, 0.5392], ["Si", 0.3322, 0.5001, 0.5396], ["Si", 0.4999, 0.8331, 0.5398], ["Si", 0.4997, 0.3335, 0.5399], ["Si", 0.6664, 0.6665, 0.5387], ["Si", 0.833, 0.0005, 0.5384], ["Si", 0.6661, 0.1668, 0.5394], ["Si", 0.8324, 0.5003, 0.5393], ["Si", 0.0003, 0.8332, 0.5385], ["Si", 0.0002, 0.333, 0.5377], ["C", 0.1667, 0.5, 0.5255], ["C", 0.3333, 0.8333, 0.5255], ["C", 0.1667, 1.0, 0.5255], ["C", 0.3333, 0.3333, 0.5255], ["C", 0.5, 0.6667, 0.5255], ["C", 0.5, 0.1667, 0.5255], ["C", 0.6667, 0.5, 0.5255], ["C", 0.8333, 0.8333, 0.5255], ["C", 0.6667, 1.0, 0.5255], ["C", 0.8333, 0.3333, 0.5255], ["C", 0.0, 0.6667, 0.5255], ["C", 0.0, 0.1667, 0.5255], ["Si", 0.1667, 0.5, 0.4845], ["Si", 0.3333, 0.8333, 0.4845], ["Si", 0.1667, 1.0, 0.4845], ["Si", 0.3333, 0.3333, 0.4845], ["Si", 0.5, 0.6667, 0.4845], ["Si", 0.5, 0.1667, 0.4845], ["Si", 0.6667, 0.5, 0.4845], ["Si", 0.8333, 0.8333, 0.4845], ["Si", 0.6667, 1.0, 0.4845], ["Si", 0.8333, 0.3333, 0.4845], ["Si", 0.0, 0.6667, 0.4845], ["Si", 0.0, 0.1667, 0.4845], ["C", 0.1667, 0.6667, 0.4709], ["C", 0.3333, 0.0, 0.4709], ["C", 0.1667, 0.1667, 0.4709], ["C", 0.3333, 0.5, 0.4709], ["C", 0.5, 0.8333, 0.4709], ["C", 0.5, 0.3333, 0.4709], ["C", 0.6667, 0.6667, 0.4709], ["C", 0.8333, 0.0, 0.4709], ["C", 0.6667, 0.1667, 0.4709], ["C", 0.8333, 0.5, 0.4709], ["C", 0.0, 0.8333, 0.4709], ["C", 0.0, 0.3333, 0.4709], ["Si", 0.1667, 0.6667, 0.43], ["Si", 0.3333, 0.0, 0.43], ["Si", 0.1667, 0.1667, 0.43], ["Si", 0.3333, 0.5, 0.43], ["Si", 0.5, 0.8333, 0.43], ["Si", 0.5, 0.3333, 0.43], ["Si", 0.6667, 0.6667, 0.43], ["Si", 0.8333, 0.0, 0.43], ["Si", 0.6667, 0.1667, 0.43], ["Si", 0.8333, 0.5, 0.43], ["Si", 0.0, 0.8333, 0.43], ["Si", 0.0, 0.3333, 0.43], ["C", 1.0, 0.5, 0.4165], ["C", 0.1667, 0.8333, 0.4165], ["C", 0.0, 0.0, 0.4165], ["C", 0.1667, 0.3333, 0.4165], ["C", 0.3333, 0.6667, 0.4165], ["C", 0.3333, 0.1667, 0.4165], ["C", 0.5, 0.5, 0.4165], ["C", 0.6667, 0.8333, 0.4165], ["C", 0.5, 1.0, 0.4165], ["C", 0.6667, 0.3333, 0.4165], ["C", 0.8333, 0.6667, 0.4165], ["C", 0.8333, 0.1667, 0.4165], ["Si", 1.0, 0.5, 0.3754], ["Si", 0.1667, 0.8333, 0.3754], ["Si", 0.0, 0.0, 0.3754], ["Si", 0.1667, 0.3333, 0.3754], ["Si", 0.3333, 0.6667, 0.3754], ["Si", 0.3333, 0.1667, 0.3754], ["Si", 0.5, 0.5, 0.3754], ["Si", 0.6667, 0.8333, 0.3754], ["Si", 0.5, 1.0, 0.3754], ["Si", 0.6667, 0.3333, 0.3754], ["Si", 0.8333, 0.6667, 0.3754], ["Si", 0.8333, 0.1667, 0.3754], ["C", 0.1667, 0.6667, 0.3618], ["C", 0.3333, 0.0, 0.3618], ["C", 0.1667, 0.1667, 0.3618], ["C", 0.3333, 0.5, 0.3618], ["C", 0.5, 0.8333, 0.3618], ["C", 0.5, 0.3333, 0.3618], ["C", 0.6667, 0.6667, 0.3618], ["C", 0.8333, 0.0, 0.3618], ["C", 0.6667, 0.1667, 0.3618], ["C", 0.8333, 0.5, 0.3618], ["C", 0.0, 0.8333, 0.3618], ["C", 0.0, 0.3333, 0.3618], ["H", 0.1667, 0.6667, 0.3386], ["H", 0.3333, 0.0, 0.3386], ["H", 0.1667, 0.1667, 0.3386], ["H", 0.3333, 0.5, 0.3386], ["H", 0.5, 0.8333, 0.3386], ["H", 0.5, 0.3333, 0.3386], ["H", 0.6667, 0.6667, 0.3386], ["H", 0.8333, 0.0, 0.3386], ["H", 0.6667, 0.1667, 0.3386], ["H", 0.8333, 0.5, 0.3386], ["H", 0.0, 0.8333, 0.3386], ["H", 0.0, 0.3333, 0.3386], ["Si", 0.9985, 0.4962, 0.0015], ["Si", 0.1684, 0.8334, 0.9978], ["Si", 0.004, 0.007, 0.9991], ["Si", 0.1658, 0.3293, 0.0013], ["Si", 0.3337, 0.6647, 0.0012], ["Si", 0.3391, 0.1693, 0.0009], ["Si", 0.4977, 0.5045, 0.0018], ["Si", 0.6675, 0.8346, 0.9978], ["Si", 0.5025, 0.0013, 1.0], ["Si", 0.6615, 0.3339, 0.0007], ["Si", 0.8331, 0.668, 0.9987], ["Si", 0.8346, 0.175, 0.999], ["C", 0.1659, 0.6661, 0.0128], ["C", 0.3336, 0.9994, 0.0132], ["C", 0.1706, 0.1667, 0.0141], ["C", 0.3298, 0.498, 0.0147], ["C", 0.5008, 0.833, 0.0133], ["C", 0.4998, 0.338, 0.0146], ["C", 0.6679, 0.6692, 0.0133], ["C", 0.8339, 0.0046, 0.0115], ["C", 0.6676, 0.17, 0.0136], ["C", 0.8322, 0.5004, 0.013], ["C", 0.0011, 0.836, 0.0116], ["C", 0.0012, 0.3329, 0.0145], ["Si", 0.1667, 0.667, 0.0544], ["Si", 0.3328, 0.9994, 0.0543], ["Si", 0.1674, 0.1663, 0.0548], ["Si", 0.3325, 0.4995, 0.0552], ["Si", 0.5005, 0.8334, 0.0543], ["Si", 0.5, 0.3342, 0.0551], ["Si", 0.6673, 0.6675, 0.0543], ["Si", 0.8331, 0.0008, 0.0536], ["Si", 0.6671, 0.1672, 0.0545], ["Si", 0.8328, 0.5001, 0.0544], ["Si", 0.0004, 0.8341, 0.0537], ["Si", 1.0, 0.3329, 0.055], ["C", 0.1667, 0.5, 0.0681], ["C", 0.3333, 0.8333, 0.0681], ["C", 0.1667, 1.0, 0.0681], ["C", 0.3333, 0.3333, 0.0681], ["C", 0.5, 0.6667, 0.0681], ["C", 0.5, 0.1667, 0.0681], ["C", 0.6667, 0.5, 0.0681], ["C", 0.8333, 0.8333, 0.0681], ["C", 0.6667, 1.0, 0.0681], ["C", 0.8333, 0.3333, 0.0681], ["C", 0.0, 0.6667, 0.0681], ["C", 0.0, 0.1667, 0.0681], ["Si", 0.1667, 0.5, 0.1091], ["Si", 0.3333, 0.8333, 0.1091], ["Si", 0.1667, 1.0, 0.1091], ["Si", 0.3333, 0.3333, 0.1091], ["Si", 0.5, 0.6667, 0.1091], ["Si", 0.5, 0.1667, 0.1091], ["Si", 0.6667, 0.5, 0.1091], ["Si", 0.8333, 0.8333, 0.1091], ["Si", 0.6667, 1.0, 0.1091], ["Si", 0.8333, 0.3333, 0.1091], ["Si", 0.0, 0.6667, 0.1091], ["Si", 0.0, 0.1667, 0.1091], ["C", 0.1667, 0.6667, 0.1227], ["C", 0.3333, 0.0, 0.1227], ["C", 0.1667, 0.1667, 0.1227], ["C", 0.3333, 0.5, 0.1227], ["C", 0.5, 0.8333, 0.1227], ["C", 0.5, 0.3333, 0.1227], ["C", 0.6667, 0.6667, 0.1227], ["C", 0.8333, 0.0, 0.1227], ["C", 0.6667, 0.1667, 0.1227], ["C", 0.8333, 0.5, 0.1227], ["C", 0.0, 0.8333, 0.1227], ["C", 0.0, 0.3333, 0.1227], ["Si", 0.1667, 0.6667, 0.1636], ["Si", 0.3333, 0.0, 0.1636], ["Si", 0.1667, 0.1667, 0.1636], ["Si", 0.3333, 0.5, 0.1636], ["Si", 0.5, 0.8333, 0.1636], ["Si", 0.5, 0.3333, 0.1636], ["Si", 0.6667, 0.6667, 0.1636], ["Si", 0.8333, 0.0, 0.1636], ["Si", 0.6667, 0.1667, 0.1636], ["Si", 0.8333, 0.5, 0.1636], ["Si", 0.0, 0.8333, 0.1636], ["Si", 0.0, 0.3333, 0.1636], ["C", 1.0, 0.5, 0.1771], ["C", 0.1667, 0.8333, 0.1771], ["C", 0.0, 0.0, 0.1771], ["C", 0.1667, 0.3333, 0.1771], ["C", 0.3333, 0.6667, 0.1771], ["C", 0.3333, 0.1667, 0.1771], ["C", 0.5, 0.5, 0.1771], ["C", 0.6667, 0.8333, 0.1771], ["C", 0.5, 1.0, 0.1771], ["C", 0.6667, 0.3333, 0.1771], ["C", 0.8333, 0.6667, 0.1771], ["C", 0.8333, 0.1667, 0.1771], ["Si", 1.0, 0.5, 0.2182], ["Si", 0.1667, 0.8333, 0.2182], ["Si", 0.0, 0.0, 0.2182], ["Si", 0.1667, 0.3333, 0.2182], ["Si", 0.3333, 0.6667, 0.2182], ["Si", 0.3333, 0.1667, 0.2182], ["Si", 0.5, 0.5, 0.2182], ["Si", 0.6667, 0.8333, 0.2182], ["Si", 0.5, 1.0, 0.2182], ["Si", 0.6667, 0.3333, 0.2182], ["Si", 0.8333, 0.6667, 0.2182], ["Si", 0.8333, 0.1667, 0.2182], ["C", 0.1667, 0.6667, 0.2318], ["C", 0.3333, 0.0, 0.2318], ["C", 0.1667, 0.1667, 0.2318], ["C", 0.3333, 0.5, 0.2318], ["C", 0.5, 0.8333, 0.2318], ["C", 0.5, 0.3333, 0.2318], ["C", 0.6667, 0.6667, 0.2318], ["C", 0.8333, 0.0, 0.2318], ["C", 0.6667, 0.1667, 0.2318], ["C", 0.8333, 0.5, 0.2318], ["C", 0.0, 0.8333, 0.2318], ["C", 0.0, 0.3333, 0.2318], ["H", 0.1667, 0.6667, 0.255], ["H", 0.3333, 0.0, 0.255], ["H", 0.1667, 0.1667, 0.255], ["H", 0.3333, 0.5, 0.255], ["H", 0.5, 0.8333, 0.255], ["H", 0.5, 0.3333, 0.255], ["H", 0.6667, 0.6667, 0.255], ["H", 0.8333, 0.0, 0.255], ["H", 0.6667, 0.1667, 0.255], ["H", 0.8333, 0.5, 0.255], ["H", 0.0, 0.8333, 0.255], ["H", 0.0, 0.3333, 0.255], ["O", 0.9443, 0.3948, 0.8111], ["B", 0.4116, 0.5845, 0.9516], ["O", 0.4279, 0.5923, 0.9226], ["O", 0.1247, 0.3266, 0.6292], ["O", 0.4786, 0.9403, 0.8778], ["La", 0.7871, 0.8163, 0.8283], ["O", 0.9535, 0.0554, 0.7018], ["O", 0.3677, 0.184, 0.9653], ["O", 0.706, 0.8367, 0.6279], ["La", 0.3741, 0.8956, 0.9271], ["O", 0.9604, 0.253, 0.8657], ["O", 0.7103, 0.9581, 0.6837], ["La", 0.1459, 0.026, 0.6674], ["O", 0.8606, 0.8605, 0.6691], ["B", 0.7144, 0.4708, 0.7939], ["O", 0.2024, 0.6617, 0.9065], ["O", 0.5704, 0.2832, 0.8729], ["B", 0.2684, 0.4025, 0.7761], ["B", 0.5004, 0.2473, 0.9514], ["O", 0.866, 0.6048, 0.694], ["O", 0.9686, 0.6144, 0.872], ["O", 0.9762, 0.3432, 0.6689], ["La", 0.1419, 0.031, 0.7884], ["O", 0.2346, 0.1066, 0.8338], ["B", 0.9949, 0.33, 0.6388], ["O", 0.7093, 0.472, 0.8212], ["O", 0.0074, 0.7181, 0.7856], ["La", 0.9987, 0.6441, 0.9271], ["O", 0.6212, 0.5795, 0.6882], ["La", 0.881, 0.1894, 0.7775], ["O", 0.9203, 0.3702, 0.92], ["O", 0.0869, 0.186, 0.9211], ["B", 0.716, 0.529, 0.6941], ["O", 0.4392, 0.0858, 0.6859], ["B", 0.5831, 0.9567, 0.86], ["O", 0.0178, 0.9147, 0.7346], ["O", 0.1552, 0.3089, 0.9655], ["La", 0.1875, 0.4327, 0.8991], ["O", 0.3319, 0.329, 0.7874], ["O", 0.5366, 0.6121, 0.8365], ["O", 0.1492, 0.8313, 0.6297], ["B", 0.3559, 0.9463, 0.6929], ["O", 0.8611, 0.1975, 0.6274], ["B", 0.1313, 0.736, 0.7971], ["O", 0.0572, 0.1517, 0.7471], ["La", 0.2341, 0.787, 0.8584], ["O", 0.4142, 0.8661, 0.7074], ["La", 0.9545, 0.5919, 0.7408], ["La", 0.8159, 0.3679, 0.8618], ["B", 0.9124, 0.3435, 0.9487], ["O", 0.6455, 0.0707, 0.7728], ["O", 0.4807, 0.5179, 0.9659], ["O", 0.31, 0.1591, 0.6298], ["La", 0.1179, 0.3509, 0.7102], ["O", 0.9849, 0.4736, 0.9657], ["O", 0.904, 0.9958, 0.7984], ["B", 0.8339, 0.9548, 0.685], ["O", 0.8323, 0.6636, 0.9633], ["O", 0.2876, 0.3181, 0.8764], ["La", 0.0722, 0.6393, 0.6615], ["O", 0.3407, 0.6468, 0.9653], ["O", 0.8488, 0.2126, 0.9634], ["O", 0.5096, 0.0086, 0.9654], ["O", 0.7034, 0.4647, 0.7666], ["O", 0.6325, 0.3249, 0.9651], ["B", 0.8559, 0.1133, 0.8629], ["B", 0.2909, 0.7223, 0.7136], ["O", 0.4938, 0.2298, 0.9218], ["La", 0.6892, 0.1666, 0.6661], ["O", 0.2099, 0.8642, 0.6883], ["O", 0.4969, 0.5281, 0.6293], ["O", 0.8384, 0.7049, 0.6288], ["O", 0.1552, 0.4025, 0.7926], ["O", 0.1715, 0.8194, 0.9626], ["B", 0.5852, 0.3316, 0.9012], ["O", 0.9938, 0.818, 0.8472], ["B", 0.8412, 0.838, 0.6379], ["O", 0.2484, 0.8705, 0.8028], ["B", 0.0085, 0.0307, 0.7296], ["O", 0.0239, 0.0425, 0.9639], ["O", 0.5334, 0.004, 0.6312], ["B", 0.0842, 0.474, 0.8029], ["O", 0.3547, 0.1036, 0.7564], ["La", 0.4393, 0.3207, 0.7373], ["O", 0.6654, 0.8236, 0.9629], ["O", 0.6465, 0.3793, 0.7], ["B", 0.0873, 0.1759, 0.9498], ["B", 0.4697, 0.6842, 0.8459], ["O", 0.2613, 0.6181, 0.6932], ["O", 0.1609, 0.6242, 0.8038], ["La", 0.422, 0.3402, 0.8393], ["La", 0.5107, 0.7193, 0.6631], ["O", 0.2876, 0.2624, 0.6943], ["O", 0.3362, 0.6299, 0.8564], ["O", 0.9963, 0.4642, 0.6255], ["O", 0.689, 0.4686, 0.9077], ["La", 0.4228, 0.9393, 0.7628], ["O", 0.2036, 0.9104, 0.896], ["O", 0.2196, 0.7062, 0.7384], ["O", 0.5684, 0.8429, 0.8424], ["O", 0.3025, 0.4535, 0.7485], ["La", 0.6875, 0.6833, 0.9272], ["La", 0.4822, 0.3477, 0.6594], ["O", 0.7128, 0.0905, 0.8569], ["O", 0.9726, 0.9725, 0.6268], ["O", 0.9563, 0.3805, 0.7394], ["O", 0.8695, 0.9946, 0.8647], ["La", 0.1204, 0.0619, 0.8805], ["B", 0.9449, 0.7317, 0.8712], ["O", 0.8874, 0.7644, 0.8944], ["O", 0.6642, 0.3272, 0.6311], ["O", 0.3243, 0.6725, 0.6309]]}, "structure_after_r2scan": {"lattice_angstrom": [[9.228, 5.328, 0.0], [-9.228, 5.328, 0.0], [0.0, 0.0, 46.166]], "sites_fractional": [["Si", 0.9986, 0.4934, 0.5909], ["Si", 0.1641, 0.8309, 0.5945], ["Si", 0.9992, 0.9976, 0.5915], ["Si", 0.1626, 0.3324, 0.5932], ["Si", 0.3329, 0.6668, 0.5955], ["Si", 0.3285, 0.1606, 0.5947], ["Si", 0.4992, 0.5049, 0.5936], ["Si", 0.6731, 0.8346, 0.5919], ["Si", 0.5074, 0.0008, 0.597], ["Si", 0.6671, 0.3313, 0.5953], ["Si", 0.8348, 0.6715, 0.5931], ["Si", 0.8378, 0.1693, 0.5917], ["C", 0.1664, 0.6655, 0.5806], ["C", 0.3358, 0.9974, 0.5819], ["C", 0.1661, 0.1663, 0.5805], ["C", 0.3309, 0.4997, 0.5806], ["C", 0.5023, 0.8327, 0.5817], ["C", 0.4983, 0.3326, 0.5821], ["C", 0.6669, 0.666, 0.5789], ["C", 0.835, 0.0019, 0.5788], ["C", 0.6683, 0.1671, 0.5805], ["C", 0.8326, 0.5009, 0.5813], ["C", 0.0019, 0.8333, 0.5787], ["C", 0.0008, 0.3316, 0.5772], ["Si", 0.167, 0.6668, 0.5394], ["Si", 0.3342, 0.9994, 0.5402], ["Si", 0.1666, 0.1666, 0.5392], ["Si", 0.3325, 0.5, 0.5395], ["Si", 0.5002, 0.8332, 0.5399], ["Si", 0.4996, 0.3329, 0.54], ["Si", 0.6664, 0.6662, 0.5387], ["Si", 0.8334, 0.0005, 0.5384], ["Si", 0.6664, 0.1665, 0.5395], ["Si", 0.8326, 0.5002, 0.5395], ["Si", 0.0006, 0.8331, 0.5386], ["Si", 0.0003, 0.3328, 0.5378], ["C", 0.1667, 0.5, 0.5255], ["C", 0.3333, 0.8333, 0.5255], ["C", 0.1667, 1.0, 0.5255], ["C", 0.3333, 0.3333, 0.5255], ["C", 0.5, 0.6667, 0.5255], ["C", 0.5, 0.1667, 0.5255], ["C", 0.6667, 0.5, 0.5255], ["C", 0.8333, 0.8333, 0.5255], ["C", 0.6667, 1.0, 0.5255], ["C", 0.8333, 0.3333, 0.5255], ["C", 0.0, 0.6667, 0.5255], ["C", 0.0, 0.1667, 0.5255], ["Si", 0.1667, 0.5, 0.4845], ["Si", 0.3333, 0.8333, 0.4845], ["Si", 0.1667, 1.0, 0.4845], ["Si", 0.3333, 0.3333, 0.4845], ["Si", 0.5, 0.6667, 0.4845], ["Si", 0.5, 0.1667, 0.4845], ["Si", 0.6667, 0.5, 0.4845], ["Si", 0.8333, 0.8333, 0.4845], ["Si", 0.6667, 1.0, 0.4845], ["Si", 0.8333, 0.3333, 0.4845], ["Si", 0.0, 0.6667, 0.4845], ["Si", 0.0, 0.1667, 0.4845], ["C", 0.1667, 0.6667, 0.4709], ["C", 0.3333, 0.0, 0.4709], ["C", 0.1667, 0.1667, 0.4709], ["C", 0.3333, 0.5, 0.4709], ["C", 0.5, 0.8333, 0.4709], ["C", 0.5, 0.3333, 0.4709], ["C", 0.6667, 0.6667, 0.4709], ["C", 0.8333, 0.0, 0.4709], ["C", 0.6667, 0.1667, 0.4709], ["C", 0.8333, 0.5, 0.4709], ["C", 0.0, 0.8333, 0.4709], ["C", 0.0, 0.3333, 0.4709], ["Si", 0.1667, 0.6667, 0.43], ["Si", 0.3333, 0.0, 0.43], ["Si", 0.1667, 0.1667, 0.43], ["Si", 0.3333, 0.5, 0.43], ["Si", 0.5, 0.8333, 0.43], ["Si", 0.5, 0.3333, 0.43], ["Si", 0.6667, 0.6667, 0.43], ["Si", 0.8333, 0.0, 0.43], ["Si", 0.6667, 0.1667, 0.43], ["Si", 0.8333, 0.5, 0.43], ["Si", 0.0, 0.8333, 0.43], ["Si", 0.0, 0.3333, 0.43], ["C", 1.0, 0.5, 0.4165], ["C", 0.1667, 0.8333, 0.4165], ["C", 0.0, 0.0, 0.4165], ["C", 0.1667, 0.3333, 0.4165], ["C", 0.3333, 0.6667, 0.4165], ["C", 0.3333, 0.1667, 0.4165], ["C", 0.5, 0.5, 0.4165], ["C", 0.6667, 0.8333, 0.4165], ["C", 0.5, 1.0, 0.4165], ["C", 0.6667, 0.3333, 0.4165], ["C", 0.8333, 0.6667, 0.4165], ["C", 0.8333, 0.1667, 0.4165], ["Si", 1.0, 0.5, 0.3754], ["Si", 0.1667, 0.8333, 0.3754], ["Si", 0.0, 0.0, 0.3754], ["Si", 0.1667, 0.3333, 0.3754], ["Si", 0.3333, 0.6667, 0.3754], ["Si", 0.3333, 0.1667, 0.3754], ["Si", 0.5, 0.5, 0.3754], ["Si", 0.6667, 0.8333, 0.3754], ["Si", 0.5, 1.0, 0.3754], ["Si", 0.6667, 0.3333, 0.3754], ["Si", 0.8333, 0.6667, 0.3754], ["Si", 0.8333, 0.1667, 0.3754], ["C", 0.1667, 0.6667, 0.3618], ["C", 0.3333, 0.0, 0.3618], ["C", 0.1667, 0.1667, 0.3618], ["C", 0.3333, 0.5, 0.3618], ["C", 0.5, 0.8333, 0.3618], ["C", 0.5, 0.3333, 0.3618], ["C", 0.6667, 0.6667, 0.3618], ["C", 0.8333, 0.0, 0.3618], ["C", 0.6667, 0.1667, 0.3618], ["C", 0.8333, 0.5, 0.3618], ["C", 0.0, 0.8333, 0.3618], ["C", 0.0, 0.3333, 0.3618], ["H", 0.1667, 0.6667, 0.3386], ["H", 0.3333, 0.0, 0.3386], ["H", 0.1667, 0.1667, 0.3386], ["H", 0.3333, 0.5, 0.3386], ["H", 0.5, 0.8333, 0.3386], ["H", 0.5, 0.3333, 0.3386], ["H", 0.6667, 0.6667, 0.3386], ["H", 0.8333, 0.0, 0.3386], ["H", 0.6667, 0.1667, 0.3386], ["H", 0.8333, 0.5, 0.3386], ["H", 0.0, 0.8333, 0.3386], ["H", 0.0, 0.3333, 0.3386], ["Si", 0.9968, 0.4947, 0.0014], ["Si", 0.1673, 0.8315, 0.9981], ["Si", 0.0029, 0.0056, 0.9993], ["Si", 0.1641, 0.3281, 0.0013], ["Si", 0.3324, 0.6636, 0.0016], ["Si", 0.3359, 0.1674, 0.0017], ["Si", 0.4963, 0.5024, 0.002], ["Si", 0.6657, 0.833, 0.9976], ["Si", 0.5004, 0.0005, 1.0], ["Si", 0.659, 0.3318, 0.0006], ["Si", 0.832, 0.6665, 0.9987], ["Si", 0.8326, 0.1733, 0.999], ["C", 0.1645, 0.6641, 0.013], ["C", 0.3319, 0.9981, 0.0135], ["C", 0.1685, 0.1658, 0.0145], ["C", 0.3286, 0.4967, 0.0147], ["C", 0.4996, 0.8323, 0.0132], ["C", 0.4983, 0.3368, 0.0149], ["C", 0.6669, 0.6677, 0.0133], ["C", 0.8326, 0.0032, 0.0114], ["C", 0.6661, 0.1686, 0.0136], ["C", 0.8306, 0.4986, 0.0129], ["C", 0.0001, 0.835, 0.0117], ["C", 1.0, 0.3318, 0.0144], ["Si", 0.1663, 0.6664, 0.0543], ["Si", 0.3324, 0.999, 0.0543], ["Si", 0.167, 0.1662, 0.0549], ["Si", 0.3321, 0.499, 0.0552], ["Si", 0.5003, 0.8333, 0.0542], ["Si", 0.4999, 0.3342, 0.0552], ["Si", 0.6671, 0.6672, 0.0542], ["Si", 0.8326, 0.0005, 0.0535], ["Si", 0.6669, 0.1669, 0.0544], ["Si", 0.8323, 0.4996, 0.0542], ["Si", 0.0002, 0.834, 0.0536], ["Si", 0.9998, 0.3327, 0.0549], ["C", 0.1667, 0.5, 0.0681], ["C", 0.3333, 0.8333, 0.0681], ["C", 0.1667, 1.0, 0.0681], ["C", 0.3333, 0.3333, 0.0681], ["C", 0.5, 0.6667, 0.0681], ["C", 0.5, 0.1667, 0.0681], ["C", 0.6667, 0.5, 0.0681], ["C", 0.8333, 0.8333, 0.0681], ["C", 0.6667, 1.0, 0.0681], ["C", 0.8333, 0.3333, 0.0681], ["C", 0.0, 0.6667, 0.0681], ["C", 0.0, 0.1667, 0.0681], ["Si", 0.1667, 0.5, 0.1091], ["Si", 0.3333, 0.8333, 0.1091], ["Si", 0.1667, 1.0, 0.1091], ["Si", 0.3333, 0.3333, 0.1091], ["Si", 0.5, 0.6667, 0.1091], ["Si", 0.5, 0.1667, 0.1091], ["Si", 0.6667, 0.5, 0.1091], ["Si", 0.8333, 0.8333, 0.1091], ["Si", 0.6667, 1.0, 0.1091], ["Si", 0.8333, 0.3333, 0.1091], ["Si", 0.0, 0.6667, 0.1091], ["Si", 0.0, 0.1667, 0.1091], ["C", 0.1667, 0.6667, 0.1227], ["C", 0.3333, 0.0, 0.1227], ["C", 0.1667, 0.1667, 0.1227], ["C", 0.3333, 0.5, 0.1227], ["C", 0.5, 0.8333, 0.1227], ["C", 0.5, 0.3333, 0.1227], ["C", 0.6667, 0.6667, 0.1227], ["C", 0.8333, 0.0, 0.1227], ["C", 0.6667, 0.1667, 0.1227], ["C", 0.8333, 0.5, 0.1227], ["C", 0.0, 0.8333, 0.1227], ["C", 0.0, 0.3333, 0.1227], ["Si", 0.1667, 0.6667, 0.1636], ["Si", 0.3333, 0.0, 0.1636], ["Si", 0.1667, 0.1667, 0.1636], ["Si", 0.3333, 0.5, 0.1636], ["Si", 0.5, 0.8333, 0.1636], ["Si", 0.5, 0.3333, 0.1636], ["Si", 0.6667, 0.6667, 0.1636], ["Si", 0.8333, 0.0, 0.1636], ["Si", 0.6667, 0.1667, 0.1636], ["Si", 0.8333, 0.5, 0.1636], ["Si", 0.0, 0.8333, 0.1636], ["Si", 0.0, 0.3333, 0.1636], ["C", 1.0, 0.5, 0.1771], ["C", 0.1667, 0.8333, 0.1771], ["C", 0.0, 0.0, 0.1771], ["C", 0.1667, 0.3333, 0.1771], ["C", 0.3333, 0.6667, 0.1771], ["C", 0.3333, 0.1667, 0.1771], ["C", 0.5, 0.5, 0.1771], ["C", 0.6667, 0.8333, 0.1771], ["C", 0.5, 1.0, 0.1771], ["C", 0.6667, 0.3333, 0.1771], ["C", 0.8333, 0.6667, 0.1771], ["C", 0.8333, 0.1667, 0.1771], ["Si", 1.0, 0.5, 0.2182], ["Si", 0.1667, 0.8333, 0.2182], ["Si", 0.0, 0.0, 0.2182], ["Si", 0.1667, 0.3333, 0.2182], ["Si", 0.3333, 0.6667, 0.2182], ["Si", 0.3333, 0.1667, 0.2182], ["Si", 0.5, 0.5, 0.2182], ["Si", 0.6667, 0.8333, 0.2182], ["Si", 0.5, 1.0, 0.2182], ["Si", 0.6667, 0.3333, 0.2182], ["Si", 0.8333, 0.6667, 0.2182], ["Si", 0.8333, 0.1667, 0.2182], ["C", 0.1667, 0.6667, 0.2318], ["C", 0.3333, 0.0, 0.2318], ["C", 0.1667, 0.1667, 0.2318], ["C", 0.3333, 0.5, 0.2318], ["C", 0.5, 0.8333, 0.2318], ["C", 0.5, 0.3333, 0.2318], ["C", 0.6667, 0.6667, 0.2318], ["C", 0.8333, 0.0, 0.2318], ["C", 0.6667, 0.1667, 0.2318], ["C", 0.8333, 0.5, 0.2318], ["C", 0.0, 0.8333, 0.2318], ["C", 0.0, 0.3333, 0.2318], ["H", 0.1667, 0.6667, 0.255], ["H", 0.3333, 0.0, 0.255], ["H", 0.1667, 0.1667, 0.255], ["H", 0.3333, 0.5, 0.255], ["H", 0.5, 0.8333, 0.255], ["H", 0.5, 0.3333, 0.255], ["H", 0.6667, 0.6667, 0.255], ["H", 0.8333, 0.0, 0.255], ["H", 0.6667, 0.1667, 0.255], ["H", 0.8333, 0.5, 0.255], ["H", 0.0, 0.8333, 0.255], ["H", 0.0, 0.3333, 0.255], ["O", 0.9502, 0.3461, 0.8006], ["B", 0.4099, 0.5824, 0.952], ["O", 0.4259, 0.5911, 0.9229], ["O", 0.1322, 0.3283, 0.6286], ["O", 0.4733, 0.9263, 0.8798], ["La", 0.7816, 0.8096, 0.8267], ["O", 0.9565, 0.0438, 0.7031], ["O", 0.3603, 0.182, 0.9663], ["O", 0.7108, 0.8408, 0.6274], ["La", 0.3732, 0.8717, 0.9291], ["O", 0.9563, 0.252, 0.867], ["O", 0.716, 0.955, 0.6846], ["La", 0.1458, 0.9875, 0.6675], ["O", 0.861, 0.8552, 0.6688], ["B", 0.7065, 0.3959, 0.7937], ["O", 0.1949, 0.6435, 0.9068], ["O", 0.555, 0.2664, 0.8741], ["B", 0.2825, 0.3502, 0.7724], ["B", 0.4913, 0.2419, 0.9522], ["O", 0.8835, 0.5853, 0.6918], ["O", 0.9606, 0.6026, 0.8721], ["O", 0.989, 0.3358, 0.6691], ["La", 0.1594, 0.991, 0.7901], ["O", 0.2532, 0.0715, 0.8361], ["B", 0.0005, 0.3233, 0.6387], ["O", 0.6995, 0.4027, 0.8208], ["O", 0.0037, 0.6583, 0.7821], ["La", 0.999, 0.6453, 0.927], ["O", 0.6431, 0.5707, 0.6849], ["La", 0.8824, 0.1338, 0.7724], ["O", 0.9071, 0.3656, 0.9201], ["O", 0.0965, 0.1822, 0.9211], ["B", 0.734, 0.5162, 0.6911], ["O", 0.4905, 0.0625, 0.6999], ["B", 0.5836, 0.9417, 0.8638], ["O", 0.0583, 0.904, 0.7247], ["O", 0.1542, 0.3064, 0.9654], ["La", 0.189, 0.4237, 0.8979], ["O", 0.3422, 0.2744, 0.785], ["O", 0.5296, 0.5959, 0.8348], ["O", 0.1477, 0.8191, 0.6299], ["B", 0.3915, 0.9208, 0.6989], ["O", 0.8672, 0.1927, 0.6274], ["B", 0.1257, 0.6755, 0.7942], ["O", 0.0871, 0.124, 0.7461], ["La", 0.2292, 0.7796, 0.8593], ["O", 0.4215, 0.8159, 0.713], ["La", 0.9358, 0.5193, 0.7384], ["La", 0.8016, 0.3518, 0.8681], ["B", 0.9063, 0.3409, 0.9488], ["O", 0.6486, 0.964, 0.7806], ["O", 0.4774, 0.5145, 0.966], ["O", 0.3095, 0.1493, 0.6302], ["La", 0.1365, 0.3246, 0.7094], ["O", 0.9821, 0.4717, 0.9655], ["O", 0.9264, 0.9595, 0.7946], ["B", 0.8389, 0.9503, 0.6854], ["O", 0.831, 0.6619, 0.9633], ["O", 0.2784, 0.3036, 0.8727], ["La", 0.1144, 0.6285, 0.6608], ["O", 0.3394, 0.646, 0.9655], ["O", 0.845, 0.2102, 0.9634], ["O", 0.5054, 0.0084, 0.9654], ["O", 0.6951, 0.3859, 0.7664], ["O", 0.6255, 0.3201, 0.9652], ["B", 0.8592, 0.11, 0.8632], ["B", 0.2994, 0.67, 0.7121], ["O", 0.4795, 0.2228, 0.9228], ["La", 0.7021, 0.1683, 0.6666], ["O", 0.2611, 0.8587, 0.6855], ["O", 0.4991, 0.5242, 0.629], ["O", 0.8377, 0.7047, 0.6281], ["O", 0.1672, 0.3497, 0.7879], ["O", 0.1715, 0.815, 0.963], ["B", 0.5687, 0.3203, 0.9018], ["O", 0.9845, 0.8023, 0.846], ["B", 0.8453, 0.838, 0.6372], ["O", 0.233, 0.8091, 0.8046], ["B", 0.0335, 0.0124, 0.7263], ["O", 0.0243, 0.0401, 0.9641], ["O", 0.5358, 0.0092, 0.6319], ["B", 0.0924, 0.4226, 0.7948], ["O", 0.3711, 0.0382, 0.7608], ["La", 0.4403, 0.2391, 0.7348], ["O", 0.6608, 0.8199, 0.9627], ["O", 0.6592, 0.3651, 0.6977], ["B", 0.0908, 0.1734, 0.95], ["B", 0.4673, 0.6682, 0.8467], ["O", 0.298, 0.5841, 0.6901], ["O", 0.1719, 0.5731, 0.7952], ["La", 0.4199, 0.3181, 0.8372], ["La", 0.5335, 0.7123, 0.6635], ["O", 0.2933, 0.217, 0.6927], ["O", 0.3326, 0.6199, 0.8559], ["O", 0.9939, 0.4576, 0.6259], ["O", 0.6748, 0.4579, 0.9073], ["La", 0.4271, 0.8644, 0.7679], ["O", 0.192, 0.8889, 0.8986], ["O", 0.1929, 0.627, 0.7315], ["O", 0.5756, 0.8263, 0.8481], ["O", 0.3275, 0.4086, 0.7458], ["La", 0.6827, 0.6751, 0.9278], ["La", 0.485, 0.3417, 0.6578], ["O", 0.7105, 0.0769, 0.8613], ["O", 0.9774, 0.9717, 0.627], ["O", 0.9432, 0.3137, 0.7344], ["O", 0.8858, 0.9998, 0.8613], ["La", 0.1247, 0.0507, 0.8807], ["B", 0.9345, 0.718, 0.8703], ["O", 0.8772, 0.7535, 0.8931], ["O", 0.6643, 0.3238, 0.6309], ["O", 0.3311, 0.6709, 0.6311]]}, "definitions": "The barrier for holes is the channel's valence edge less the insulator's, and that for electrons is the insulator's conduction edge less the channel's. By our own rule, the glass's valence edge passes over one filled level for every 20 anions, which in oxides usually puts it 0.2 to 0.7 eV under the highest, and with nitrogen can put it further. Its conduction edge passes over up to as many empty levels that are spread over fewer than ten atoms.", "run_times": ["r²SCAN and HSE06 on the channel's crystal (8 atoms): 8 s on 16 vCPUs (Intel Xeon).", "melt, quench and vibrations of the glass with PET-MAD, 6 runs (105 atoms): 2,543 to 3,599 s each on 4 vCPUs (AMD EPYC).", "r²SCAN relaxation of the glass in the DFT code, 6 runs (105 atoms): 509 to 1,582 s each on 16 vCPUs (AMD EPYC, Intel Xeon).", "levels of the glass in the DFT code, once with HSE06 and twice with dielectric-dependent PBE0, 6 runs (105 atoms): 310 to 677 s each on 16 vCPUs (AMD EPYC, Intel Xeon).", "melt and quench of the insulator on the channel with PET-MAD, 10 runs (280 atoms): 1,068 to 3,169 s each on 16 vCPUs (AMD EPYC, Intel Xeon).", "r²SCAN relaxation of the stack in the DFT code, 10 runs (376 atoms): 265 to 676 s each on 16 vCPUs (Intel Xeon)."]}